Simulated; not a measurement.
{"formula": "FeAu", "space_group": "P4/mmm", "property": "orbital make-up of the electronic states", "method": {"name": "r²SCAN, with Löwdin's projections of the states", "program": "our DFT code", "known_error": "In our tests on 61 crystals, our DFT code and VASP agreed within 0.05 eV on a centre and 1 point on a share nine times in ten, but another choice of orbitals often changes a share by 10 to 60% of itself, and typically moves a centre by 0.1 eV, or by 0.3 for an early metal's d and 0.7 for a metal's p."}, "notes": ["Our DFT code projects the states on free atoms' orbitals, made orthogonal by Löwdin's method, and our own script averages over energy, so counts and shares are approximate.", "A shell's centre is the mean energy of the middle 80% of its filled states, over all its element's atoms, and its marks are the means around their 10% and 90% points. Its count includes its share of the bonds, so a formally empty shell has one too.", "Energies are from the Fermi level, and states are counted down to −12 eV. A shell may have gaps between its marks, so its centre is a mean and needn't be a level. Weight in a distant band can pull a mark far out, and the centre too.", "Densities of states are of both spins, and are converged to about 5%, except beside narrow peaks and in dips. Those at the Fermi level are averaged over about 0.1 eV, so beside a steep edge they take in its tail.", "The rest of the states lies in shells that aren't named, such as most elements' outer s, or in no orbital, as between the atoms. Most metals' empty p shells aren't projected on, so their neighbours' counts and shares take in part of that weight.", "These states are calculated without spin–orbit coupling, which would split Au 5d.", "The remaining notes are on the crystal's structure and ground state.", "r²SCAN puts the magnetic metals Cr, Fe and Co too low in energy beside many of their compounds, so one that has been made can seem unstable, most of all where that element is among its competing phases.", "r²SCAN can give a metal moments that are too large, or that the real one lacks, and can choose the wrong order."], "values": {"filled_shells": {"Fe 3d": {"electrons_per_atom": 6.6, "centre_eV": -3.07, "lower_mark_eV": -5.4, "upper_mark_eV": -0.7}, "Au 5d": {"electrons_per_atom": 9.7, "centre_eV": -5.22, "lower_mark_eV": -6.9, "upper_mark_eV": -2.9}}, "states_at_the_fermi_level_per_eV_per_atom": 0.53, "mean_states_per_eV_per_atom_in_ranges_from_the_fermi_level": {"−1.5 to 0 eV": 0.71, "−0.3 to 0 eV": 0.66, "0 to 0.3 eV": 0.48, "0 to 1.5 eV": 0.88}, "shares_at_the_fermi_level_percent": {"Fe 3d": 57, "Au 5d": 13, "the rest": 30}, "states_at_the_fermi_level_per_eV_per_atom_of_its_element": {"Fe 3d": 0.61, "Au 5d": 0.14}}, "structure": {"cell": {"a": 2.78, "c": 3.899}, "sites": [["Fe", "1a", 0, 0, 0], ["Au", "1d", 0.5, 0.5, 0.5]], "relaxed_in": "r²SCAN", "starting_structure": "a calculated one from the Materials Cloud three-dimensional crystals database, as copied in the data set Massive Atomic Diversity"}, "ground_state": {"method": "r²SCAN", "program": "our DFT code", "energy_above_hull_meV_per_atom": 111, "magnetic_order": "ferromagnetic"}, "notes_on_the_results": {"notes": ["Within 1.5 eV of the Fermi level the density of states, per eV and atom and averaged over about 0.1 eV, is highest (1.43) at +1.15 eV. Within 1.5 eV of the Fermi level it is lowest (0.47) at the lower end of that range."]}, "run_times": {"this_property": ["Our DFT code, r²SCAN single point with density of states (2 atoms, 1,521 k-points, 9,792-point k-mesh for the density of states, spin-polarised): 28 s on 4 vCPUs (AMD EPYC)."]}}